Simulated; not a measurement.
{"film": "amorphous InGaZnO₄ of low density (4.75 g/cm³)", "defect": "one added H", "method": "Plane-wave PAW DFT in VASP 6.6.1, with the potentials In_d, Ga_d_GW, Zn, O and H, at 450 eV, in a periodic amorphous cell of about 72 metal atoms, made self-consistent at the one k-point (¼, ¼, ¼). Each run begins with a rough one in PBEsol, which in a charged cell gives a BRMIX warning, as it starts from neutral atoms. Every run is a single point at a structure that r²SCAN relaxed in our DFT code, in a cell that a learned potential had quenched. A defect's structure is a minimum from a search about one site. It needn't be the lowest there, nor its charge the stable one. The cell has one defect for about 100 O, and a uniform background cancels any charge. Its O are matched to the perfect film's by the least movement, which also names any vacant site, and a distance from the defect is from the nearest of that site and its H. r²SCAN and LAK are meta-GGAs, and HSE06 is a screened hybrid. A quadrupole coupling, as NMR sees it, is C_Q = eQV_zz/h, where V_zz is the largest principal value in size of the electric field gradient at the nucleus, with the atoms at rest and no spin. η is that tensor's asymmetry, from 0 to 1, and near 1 the sign of C_Q means little. Q is 2.85783 for ²H, −25.58 for ¹⁷O, 772 for ¹¹⁵In, 107 for ⁷¹Ga and 122 for ⁶⁷Zn, in mb (Pyykkö, Mol. Phys. 116, 1328, 2018), the last good to 8%. The cores are frozen, so their polarisation is left out. The atoms described are any H, any hydroxyl's O, the nearest metal to any H on metal and, where electrons are trapped, the nearby metal or pair of metals whose spheres gain most s electrons in r²SCAN. Beside an H, those must also match the metals that hold the electrons in our DFT code. If that leaves no O or no metal, the most changed one is added, which is that within 4 Å whose 1s level the defect moves most, up or down. In, Ga and Zn count as bonded to O within 2.65, 2.35 and 2.5 Å, and to H within 2.45, 2.2 and 2.25, and H to O within 1.3.", "film's_making": "The film is modelled by 8 cubic, periodic and stoichiometric cells of 168 atoms, with no surface and no hydrogen of their own. A learned potential cooled each from a melt, at 10 K/ps from 1,900 to 700 K, in a swollen box that it then released, which left it less dense, with wider voids. r²SCAN relaxed the cells to zero pressure, though a cube keeps a shear stress of about 1 GPa, and aged them: it put a vacancy (neutral, and +2) or a proton at each O, or a hydride beside each metal atom, relaxed, undid that and relaxed again, and kept any form that was over 0.04 eV lower with no O–O or metal–metal bond. A wider search can still find lower ones. A sputtered or ALD film isn't made so, and its structure may differ.", "known_errors": "Against PySCF's r²SCAN with all electrons in 11 small molecules, the gradients at In, Ga and Zn were on average 10 to 12% too small with the usual potentials, and 2 to 4% with semicore ones, which free the next s and p shells. With either they were about 4% too small at O, and 3% too large at H. In four cells of amorphous InGaZnO₄, semicore potentials raised In's by 10%, Ga's by 9% and Zn's by 4%. No value here is corrected for that. In five defects' cells with the usual potentials, a cutoff of 600 eV or four k-points moved an element's in r²SCAN by under 1% on average. No larger cell was tried, and no second code has repeated a film.", "lab_check": "Against seven measured couplings of Zn, Ga and O in crystalline oxides and hydroxides, r²SCAN's median miss was 20%, which misses our bar of 15%, LAK's 20% and HSE06's 18%. r²SCAN's were 20 to 26% too small at three Ga, 43% at the one Zn, and up to 17% too large at three O. With semicore potentials, which we tried afterwards, its median miss was 18%. We found none at In or H, or in a film.", "series": "Quadrupole couplings: added H atoms in amorphous InGaZnO₄ of low density (4.75 g/cm³)", "cell": {"name": "cell 8, site 152", "atoms_with_no_defect": "In24 Ga24 Zn24 O96", "side_Å": 13.98, "film's_density_g/cm³": 4.75}, "charge": "−1", "hydrogen_is": "a hydroxyl", "atoms_within_4_Å_of_the_defect_or_described_below,_by_their_numbers_in_this_cell,_xyz_in_Å": "H 168: 0.00 0.00 0.00; O 97: 0.26 0.84 0.39; Zn 52: -1.34 1.93 0.68; In 11: 1.09 2.21 -1.14; O 163: -1.11 -0.89 2.49; Ga 44: 0.67 -1.27 2.64; O 152: -1.10 2.51 -1.29; O 140: 2.31 -0.82 1.89; O 159: 2.98 1.37 -0.80; Zn 56: 3.30 0.32 0.72; O 82: -1.16 2.50 2.61; O 164: 0.94 -3.08 2.07; O 156: -3.95 0.13 0.42; In 10: -4.21 0.10 2.61; Zn 65: -1.84 0.83 3.49", "about_this_form": ["Its H is bonded as at charge +1, and metals nearby trap the two further electrons. Except in Ga-rich films with no In, such forms nearly always lie over their site's form at +1 in HSE06, even with the Fermi level at the conduction edge.", "The film doesn't go back once this defect is undone, so its changes include a lasting rearrangement."], "nuclei": [{"nucleus": "²H of atom 168", "is": "a hydroxyl's H", "neighbours_(and_how_many_O_each_metal_has)": "nearest O at 0.963 and 2.87 Å; its O has Zn at 1.96 Å (4 O), In at 2.22 Å (5 O)", "C_Q_MHz": {"r²SCAN": 0.317, "LAK": 0.319, "HSE06": 0.319}, "η": {"r²SCAN": 0.02, "LAK": 0.02, "HSE06": 0.02}}, {"nucleus": "¹⁷O of atom 97", "is": "a hydroxyl's O", "neighbours_(and_how_many_O_each_metal_has)": "Zn at 1.96 Å (4 O), In at 2.22 Å (5 O); H at 0.963 Å", "from_the_defect_Å": 0.96, "in_the_perfect_film": "Zn at 1.84 Å (3 O), Ga at 1.86 Å (4 O), Zn at 2.00 Å (4 O)", "moved_from_there_Å": 2.91, "in_the_perfect_film_in_r²SCAN": {"C_Q_MHz": 4.78, "η": 0.51}, "C_Q_MHz": {"r²SCAN": -7.32, "LAK": -7.51, "HSE06": -7.32}, "η": {"r²SCAN": 0.5, "LAK": 0.46, "HSE06": 0.5}}, {"nucleus": "¹¹⁵In of atom 10", "is": "a metal with a share of the trapped electrons", "neighbours": "O at 2.10, 2.14 and 2.21 Å; nearest metal Zn at 2.63 Å", "from_the_defect_Å": 4.96, "in_the_perfect_film": "O at 2.01, 2.05, 2.07 and 2.10 Å; nearest metal Ga at 3.15 Å", "moved_from_there_Å": 0.53, "s_electrons_gained_in_r²SCAN": 0.16, "in_the_perfect_film_in_r²SCAN": {"C_Q_MHz": -116, "η": 0.28}, "C_Q_MHz": {"r²SCAN": -325, "LAK": -332, "HSE06": -350}, "η": {"r²SCAN": 0.23, "LAK": 0.23, "HSE06": 0.23}}, {"nucleus": "⁶⁷Zn of atom 65", "is": "a metal with a share of the trapped electrons", "neighbours": "O at 1.91, 2.00 and 2.12 Å; nearest metal In at 2.63 Å", "from_the_defect_Å": 4.03, "in_the_perfect_film": "O at 1.89, 1.89, 2.00 and 2.10 Å; nearest metal Zn at 3.02 Å", "moved_from_there_Å": 0.41, "s_electrons_gained_in_r²SCAN": 0.05, "in_the_perfect_film_in_r²SCAN": {"C_Q_MHz": -21.2, "η": 0.71}, "C_Q_MHz": {"r²SCAN": -18.8, "LAK": -19.1, "HSE06": -19.7}, "η": {"r²SCAN": 0.8, "LAK": 0.79, "HSE06": 0.79}}], "other_atoms_within_4_Å": {"columns": "the atom (and its neighbours), its distance from the defect in Å, C_Q in MHz in the perfect film in r²SCAN, the same here in r²SCAN, LAK and HSE06, and η here in r²SCAN", "rows": ["Zn 52 (4 O, was 3 O) 2.45 50.3 45.8 46.6 45.8 0.32", "In 11 (5 O, was 4 O) 2.72 314 -158 -156 -170 0.86", "O 163 (Ga2Zn) 2.87 4.94 5.21 4.90 5.32 0.64", "Ga 44 (4 O) 3.00 -19.4 -22.7 -22.9 -24.1 0.65", "O 152 (In2GaZn, was In2Zn) 3.03 4.48 3.70 3.34 3.93 0.34", "O 140 (InGaZn) 3.09 5.86 5.53 5.06 5.73 0.90", "O 159 (InZn2) 3.38 6.05 5.01 4.48 5.20 0.32", "Zn 56 (3 O) 3.40 45.3 46.1 47.0 46.9 0.40", "O 82 (GaZn3, was InZn2) 3.80 5.00 3.82 3.59 3.89 0.80", "O 164 (In2Ga) 3.83 5.48 5.31 4.78 5.57 0.60", "O 156 (In2Ga) 3.97 4.07 3.89 3.60 4.05 0.35"]}, "run_times": ["r²SCAN ground state, with core levels and field gradients, in VASP, 2 runs (168 to 169 atoms): 806 to 868 s each on 16 vCPUs (AMD EPYC).", "LAK ground state, with core levels and field gradients, in VASP (169 atoms): 1,198 s on 16 vCPUs (AMD EPYC).", "HSE06 ground state, with core levels and field gradients, in VASP (169 atoms): 3,849 s on 16 vCPUs (Intel Xeon)."]}